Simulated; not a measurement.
{"formula": "BaBi4Cu3O12", "space_group": "Im-3", "property": "relaxed structure and formation energy", "method": {"name": "r²SCAN", "program": "dft", "known_error": "On oxides and halides in our tests, it missed measured formation enthalpies by 0.07 eV per atom and volumes by 1% on average. Its competing phases and elements may have used any of our builds. Put on one zero, their energies agreed within 0.13 meV per atom in nine of ten, but about one magnetic run in fifty ended in another state."}, "notes": ["A learned potential took the relaxation's first steps, and DFT finished it. No distortion of lower symmetry was looked for, except any that an order of spins or orbitals brings, so the crystal may be unstable against one.", "The values with spin–orbit coupling rest on a further run, with no atom moved and the spins started along c. All the others leave it out. In our tests on four compounds of Pb, formation energies lay 0.12 eV per atom below measured enthalpies on average without the coupling, and 0.03 below with it.", "The hull is built from a list of measured and predicted phases of these elements, in the same method. Most of those were relaxed by a learned potential and then loosely by DFT, which in a few left the potential's cell as it was.", "In our tests the cohesive energies of 22 transition metals missed by 0.4 eV per atom on average, and a compound carries its elements' errors in proportion.", "Without spin–orbit coupling, which lowers free atoms of Tl, Pb, Bi and Po, the cohesive energy is too high.", "The formation energy is relative to bcc Ba, rhombohedral Bi, fcc Cu and O₂ molecules.", "Our list of phases has no other structure of this formula, so none was compared.", "r²SCAN binds monovalent Cu in oxides too weakly against divalent Cu and the metal, by about 0.1 eV for each Cu atom in our test against measurement. So it makes Cu₂O unstable against CuO and Cu, though the real one is stable.", "Without a U, r²SCAN can turn an insulating oxide or halide with moments into a metal.", "r²SCAN can give a metal moments that are too large, or that the real one lacks, and can choose the wrong order."], "caution": "Some of these results are doubtful; see the notes after them.", "values": {"formation_energy_eV_per_atom": -1.175, "energy_above_hull_meV_per_atom": 70, "cohesive_energy_eV_per_atom": 4.02, "band_gap_eV": 0.0, "states_at_fermi_level_per_eV_per_atom": 0.08, "unenhanced_sommerfeld_coefficient_mJ_per_K2_per_mol_of_atoms": 0.18, "density_g_per_cm3": 8.3, "volume_Å3_per_atom": 13.57, "magnetic_order": "antiferromagnetic", "kind_of_order_is_decided_in_this_method": true, "net_moment_μB_per_formula_unit": 0.0, "formation_energy_with_spin_orbit_eV_per_atom": -1.078, "band_gap_with_spin_orbit_eV": 0.0, "states_at_fermi_level_with_spin_orbit_per_eV_per_atom": 0.08, "dimensions_of_bonding": 3, "is_polar": false, "nearest_neighbours_Å": {"Cu–O": 1.94, "Bi–O": 2.25, "Ba–O": 2.94}, "neighbours": {"Ba": "12 O at 2.94 Å [BaO₁₂ icosahedron]", "Bi": "6 O at 2.25 Å [BiO₆ octahedron]", "Cu": "4 O at 1.94 Å [CuO₄ square, angles 84 to 96°]", "O": "1 Cu at 1.94 Å, 2 Bi at 2.25 Å and 1 Ba at 2.94 Å"}, "shortest_distances_of_other_pairs_Å": {"Ba–Bi": 3.53, "Bi–Cu": 3.53}, "lowest_mixture_of_other_formulas": [{"formula": "Bi4O7", "space_group": "P-1", "share_of_atoms": 0.44, "formation_energy_eV_per_atom": -1.197, "structure_is_from": "the Materials Project"}, {"formula": "BaCu2O4", "space_group": "Cmmm", "share_of_atoms": 0.35, "formation_energy_eV_per_atom": -1.446, "structure_is_from": "our own calculations"}, {"formula": "BiCu2O4", "space_group": "I4_1/a", "share_of_atoms": 0.14, "formation_energy_eV_per_atom": -0.937, "structure_is_from": "our own calculations"}, {"formula": "Bi2CuO4", "space_group": "P4/ncc", "share_of_atoms": 0.07, "formation_energy_eV_per_atom": -1.162, "structure_is_from": "the Materials Project"}], "energy_above_that_mixture_meV_per_atom": 70}, "structure": {"cell": {"a": 8.157}, "sites": [["Ba", "2a", 0, 0, 0], ["Bi", "8c", 0.25, 0.25, 0.25], ["Cu", "6b", 0, 0.5, 0.5], ["O", "24g", 0, 0.1595, 0.3232]], "relaxed_in": "r²SCAN", "before_relaxation": {"source": "a calculated one from the Alexandria database", "space_group": "Im-3", "cell": {"a": 8.275}, "sites": [["Ba", "2a", 0, 0, 0], ["Bi", "8c", 0.25, 0.25, 0.25], ["Cu", "6b", 0, 0.5, 0.5], ["O", "24g", 0, 0.1562, 0.326]]}}, "notes_on_the_results": {"notes": ["The states at the Fermi level are averaged over about 0.1 eV. Its bands overlap so little that this average may be what gives it most of them, so they and the Sommerfeld coefficient are only rough.", "Through its 12 O, Ba shares faces with 8 Bi, and edges with 6 Cu. Through its 6 O, Bi shares faces with 2 Ba, and corners with 6 Bi (Bi–O–Bi 130°) and 6 Cu. Through its 4 O, Cu shares edges with 2 Ba, and corners with 8 Bi.", "Any gap is under 0.05 eV, as the valence and conduction bands touch or nearly do.", "With spin–orbit coupling it has no gap, as the valence and conduction bands touch. Without it there is none, as they touch."]}, "run_times": {"relaxation_and_ground_state": ["The learned potential PET-MAD, first guess at the structure, which DFT may not use (20 atoms): 12 s on 4 vCPUs (AMD EPYC).", "r²SCAN single point, 4 runs (20 atoms): from 9 s (4×4×4 k-mesh, light settings) to 23 s (4×4×4 k-mesh, spin-polarised, light settings) on 4 vCPUs (AMD EPYC), summing to 63 s.", "r²SCAN single point, 5 runs (spin-polarised): from 9 s (40 atoms, 32 k-points, light settings) to 31 s (40 atoms, 6×6×6 k-mesh) on 16 vCPUs (AMD EPYC), summing to 81 s.", "r²SCAN relaxation, 2 runs (6×6×6 k-mesh, spin-polarised): 13 s (20 atoms, 6 steps) and 50 s (40 atoms, 4 steps) on 16 vCPUs (AMD EPYC).", "r²SCAN single point with band energies, 3 runs (40 atoms, 6×6×6 k-mesh, spin-polarised): from 30 s (bands at 23 k-points) to 1.7 min (bands at 102 k-points) on 16 vCPUs (AMD EPYC), summing to 3.0 min.", "r²SCAN single point with density of states (40 atoms, 32 k-points, 256-point k-mesh for the density of states, spin-polarised): 34 s on 16 vCPUs (AMD EPYC).", "r²SCAN+SOC single point with density of states (40 atoms, 32 k-points, 256-point k-mesh for the density of states): 30 min on 16 vCPUs (AMD EPYC).", "r²SCAN+SOC single point with band energies (40 atoms, 32 k-points, bands at 11 k-points): 96 s on 16 vCPUs (AMD EPYC).", "Together these used 10 vCPU-hours."]}}